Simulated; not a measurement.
{"formula": "Sc6Cu2O", "space_group": "P2_1/c", "property": "Bader charges", "method": {"name": "r²SCAN, with Bader's analysis of the density", "program": "our DFT code", "known_error": "In our tests on over 100 crystals, our DFT code's and VASP's mean charges of an element differed by 0.01 e in the median, and by about 0.3 e at most, in perchlorates, where our DFT code's match a calculation with all the electrons."}, "notes": ["A Bader charge is not an oxidation state: in a salt it's usually smaller, and in an alloy it also counts how the atoms share the space.", "Our own script averages the atoms' charges, and gives any maximum of the density on a bond between two like atoms of a non-metal or metalloid to those atoms.", "Electrons between the atoms, as in an electride, count as an atom's unless the density has a maximum there.", "The remaining notes are on the crystal's structure and ground state.", "r²SCAN binds monovalent Cu in oxides too weakly against divalent Cu and the metal, by about 0.1 eV for each Cu atom in our test against measurement. So it makes Cu₂O unstable against CuO and Cu, though the real one is stable.", "r²SCAN puts Cu's and Ag's filled d levels too high, so such a compound's gap is typically 0.6 to 1.1 eV too narrow, and can close."], "values": {"mean_charges_e": {"Sc": 1.31, "Cu": -2.81, "O": -1.56}, "mean_basin_volumes_Å3": {"Sc": 13.4, "Cu": 32.7, "O": 12.4}, "electrons_outside_the_atoms_per_formula_unit": 0.68}, "structure": {"cell": {"a": 6.027, "b": 6.212, "c": 10.577, "beta": 124.21}, "sites": [["Sc", "4e", 0.1384, 0.0175, 0.2461], ["Sc", "4e", 0.2701, 0.7194, 0.0552], ["Sc", "4e", 0.3363, 0.2174, 0.0548], ["Cu", "4e", 0.2745, 0.0421, 0.7518], ["O", "2a", 0, 0, 0]], "relaxed_in": "r²SCAN", "starting_structure": "a calculated one from the Alexandria database"}, "ground_state": {"method": "r²SCAN", "program": "our DFT code", "energy_above_hull_meV_per_atom": 20, "magnetic_order": "none"}, "notes_on_the_results": {"notes": ["The density has maxima away from the nuclei, whose 0.68 electrons per formula unit belong to no atom.", "The basins leave out 3% of the cell, where the density is under 0.001 electrons per bohr³ or belongs to no atom."]}, "run_times": {"this_property": ["Our DFT code, r²SCAN single point with Bader charges (18 atoms, 280 k-points): 32 s on 16 vCPUs (AMD EPYC)."]}}